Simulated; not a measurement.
{"formula": "Ca3Pd2In9", "space_group": "Immm", "property": "electric field gradients and quadrupole couplings", "method": {"name": "r²SCAN", "program": "our DFT code", "known_error": "In our tests on 74 crystals, 83 quadrupole couplings of various elements lay typically 10% from the measured ones, and within 25% four times in five, though small ones can be far off."}, "notes": ["The gradients are for atoms at rest. Vzz is the tensor's principal value of largest size. A coupling is the size of eQVzz/h, for the isotope's tabulated quadrupole moment Q (Stone, IAEA, INDC(NDS)-0833, 2021). A site's number counts its element's sites in the structure's order.", "Spin–orbit coupling is left out, which can move the gradients at and beside In. In our tests it moved some heavy elements' by next to nothing, and Bi's in Bi₂Se₃ by over half.", "The gradient at Pd is what is left of large parts that cancel. In our repeats of gradients over 0.3 × 10²¹ V/m² that passed our other checks, our DFT code's and VASP's sizes differed by over a quarter at 3 of 36 sites of Pd and 12 of 55 of Pt."], "caution": "Some of these results are doubtful; see the notes after them.", "structure": {"cell": {"a": 4.645, "b": 10.854, "c": 13.244}, "sites": [["Ca", "2a", 0, 0, 0], ["Ca", "4i", 0, 0, 0.3036], ["Pd", "4h", 0, 0.1746, 0.5], ["In", "2d", 0.5, 0, 0.5], ["In", "8l", 0, 0.2859, 0.1336], ["In", "8l", 0, 0.367, 0.3524]], "relaxed_in": "r²SCAN", "starting_structure": "a calculated one from the Alexandria database"}, "values": {"sites": {"Ca1": {"Vzz_1e21_V_per_m2": 0.96, "asymmetry": 0.57, "isotope": "43Ca", "quadrupole_coupling_size_MHz": 0.943, "highest_NQR_line_MHz": 0.195}, "Ca2": {"Vzz_1e21_V_per_m2": -0.91, "asymmetry": 0.4, "isotope": "43Ca", "quadrupole_coupling_size_MHz": 0.896, "highest_NQR_line_MHz": 0.189}, "Pd": {"Vzz_1e21_V_per_m2": -1.34, "asymmetry": 0.79, "isotope": "105Pd", "quadrupole_coupling_size_MHz": 21.4, "highest_NQR_line_MHz": 5.87}, "In1": {"Vzz_1e21_V_per_m2": 4.55, "asymmetry": 0.62, "Vzz_axis": "along c", "isotope": "115In", "quadrupole_coupling_size_MHz": 84.9, "highest_NQR_line_MHz": 13.7}, "In2": {"Vzz_1e21_V_per_m2": 7.96, "asymmetry": 0.06, "Vzz_axis": "at 79° to its shortest bond (to In)", "isotope": "115In", "quadrupole_coupling_size_MHz": 149, "highest_NQR_line_MHz": 24.7}, "In3": {"Vzz_1e21_V_per_m2": 5.11, "asymmetry": 0.51, "Vzz_axis": "at 75° to its shortest bond (to In)", "isotope": "115In", "quadrupole_coupling_size_MHz": 95.5, "highest_NQR_line_MHz": 15.6}}}, "ground_state": {"method": "r²SCAN", "program": "our DFT code", "energy_above_hull_meV_per_atom": 51, "magnetic_order": "none"}, "notes_on_the_results": {"notes": ["By Löwdin's projections, In1's p orbital along the axis of Vzz holds 0.72 electrons, and the two across it 0.79 each on average; In2's p orbital along the axis of Vzz holds 0.63 electrons, and the two across it 0.78 each on average; In3's p orbital along the axis of Vzz holds 0.72 electrons, and the two across it 0.78 each on average. These counts move charge from anions to cations, so they compare only between sites with like neighbours, and to about 0.03 electron. In our tests an imbalance of under 0.2 electron followed the gradient poorly.", "At Ca1, Ca2 and Pd, a coarser mesh of k-points may change the gradient by up to a quarter, or by 0.04 × 10²¹ V/m² where it is small."]}, "run_times": {"this_property": ["Our DFT code, r²SCAN single point with electric field gradients, 2 runs (14 atoms): 29 s (288 k-points) and 41 s (576 k-points) on 16 vCPUs (Intel Xeon).", "Our DFT code, r²SCAN single point (14 atoms, 288 k-points): 47 s on 16 vCPUs (Intel Xeon).", "Together these used 31 vCPU-minutes."]}}